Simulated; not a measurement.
{"formula": "CaGa2Se4", "space_group": "I422", "property": "point defect", "of": {"defect": "Ga vacancy"}, "method": {"name": "HSE06 supercell at one k-point, with the atoms held where r²SCAN+rVV10 left them after a search in PBEsol, and corrected for its size", "program": "VASP 6.6.1, with our DFT code for the band gap and the permittivities, and pydefect 0.10.1 for the correction", "known_error": "This sort of defect wasn't checked systematically, but donors' levels deeper than 0.1 eV were 0.3 eV from measured ones on average, and anion vacancies' 0.5 eV; it binds localised holes less deeply than our study in r²SCAN, by up to 2 eV in the widest gaps."}, "notes": ["Charges from +3 to −3 were calculated, in a supercell of 56 atoms whose images lie 12.3 Å apart. There, at one mean-value k-point, away from Γ, VASP relaxed 45 defect structures with PBEsol, and then, with r²SCAN+rVV10, the best at each charge that the defect held. A relaxation stops, often at its first step in the second functional, once it is predicted to gain under 4 meV more in the first or 8 meV in the second, and that gain is counted. One that runs out of steps may have up to 50 meV left. The size correction (after Kumagai and Oba) uses a static permittivity of 11.6 to 18.2 by axis.", "VASP then ran HSE06 on six of the defect's structures and on the perfect cell, with the atoms held. Those are the states that were stable in r²SCAN or might become so, and the hybrid hasn't tested any other charge. The valence-band top is the perfect cell's highest level, moved by r²SCAN's step from its k-point to the true top, and the gap of 2.6 eV is HSE06's by our DFT code.", "At a charge of −1 or above, the vacancy's holes can bond the anions around it in many ways. So further starting structures brought those anions together, or moved one towards the empty site. The most promising new structures, if any, were also relaxed in r²SCAN+rVV10, and count where it finds them clearly lower. A still lower one isn't ruled out.", "The remaining notes are on the crystal's structure and ground state.", "The gap in r²SCAN+rVV10 is typically 20 to 30% too narrow, by our tests."], "caution": "Some of these results are doubtful; see the notes after them.", "values": {"host_band_gap_eV": 2.63, "stable_charges": null, "transition_levels": [{"charges": "+2/+1", "above_valence_band_eV": null, "below_conduction_band_eV": null}, {"charges": "+1/-1", "above_valence_band_eV": null, "below_conduction_band_eV": null}, {"charges": "-1/-2", "above_valence_band_eV": 1.5, "below_conduction_band_eV": 1.12}, {"charges": "-2/-3", "above_valence_band_eV": 1.51, "below_conduction_band_eV": 1.12}]}, "structure": {"cell": {"a": 7.487, "c": 6.196}, "sites": [["Ca", "2a", 0, 0, 0], ["Ga", "4c", 0, 0.5, 0], ["Se", "8j", 0.1749, 0.6749, 0.25]], "relaxed_in": "r²SCAN+rVV10", "starting_structure": "a calculated one from the Alexandria database"}, "ground_state": {"method": "r²SCAN+rVV10", "program": "our DFT code", "energy_above_hull_meV_per_atom": 34, "magnetic_order": "none"}, "notes_on_the_results": {"notes": ["A hybrid can put a charge's structures and spins in another order than r²SCAN+rVV10 does, and tends to favour bonds between anions. So any other one that r²SCAN+rVV10 had relaxed was to be repeated too, if by r²SCAN+rVV10's differences of energy it would come within 0.2 eV of being stable in HSE06, within 0.5 eV at a charge that HSE06 hadn't yet run, or within 0.8 eV where it has more such bonds than r²SCAN+rVV10's choice. That added three runs, at a charge of +1 and −1. For the charge of −1, a state with one more such bond and no unpaired electron lies 0.32 eV below the first one that HSE06 ran, and takes its place. r²SCAN+rVV10 had put it about as low as its own choice. Two further states at a charge of +3 and 0 were left out, since r²SCAN+rVV10 holds their carriers only loosely. One of them may be stable all the same.", "As the Fermi level rises through the gap, the defect's charge seems to go from +2 to +1, then −1, then −2, then −3. (+2/+1) isn't settled, and came out 0.37 eV above the valence-band top and 2.26 eV below the conduction-band bottom. (+1/−1) isn't settled: at a charge of 0, its hole might trap itself in so polar a crystal, and no distortion that would trap it was calculated. Whatever that state's energy, the charges +1 and −1 cross 0.97 eV above the valence-band top and 1.65 eV below the conduction-band bottom, so the acceptor level is at least that deep. The charge of +1 may not be stable at all, since the state at a charge of 0 may lie lower. (−1/−2) lies 1.50 eV above the valence-band top and 1.12 eV below the conduction-band bottom. (−2/−3) lies 1.51 eV above the valence-band top and 1.12 eV below the conduction-band bottom.", "Counting from the valence-band top, the study from r²SCAN+rVV10's energies, in the same gap, has (+2/+1) at 0.38 eV; (+1/−1) unsettled at 0.82 eV; (−1/−2) unsettled at 0.97 eV; (−2/−3) at 1.68 eV. That study's energy at a charge of −2 isn't plain r²SCAN's, whose self-interaction tends to spread a carrier. The trapped hole's energy is taken from its orbital, as calculated in the same structure without that carrier. Not all of that study's levels are settled.", "At a charge of −3, its 4 nearest Se (at first 2.41 Å away) move about 0.1 Å outwards. At a charge of −2, with one unpaired electron and 84% of the atoms' spin on two Se, its 4 nearest Se (at first 2.41 Å away) move by up to 0.2 Å outwards and 0.1 Å inwards. At a charge of −1, its 4 nearest Se (at first 2.41 Å away) move by up to 0.2 Å outwards and 0.6 Å inwards, and two Se have formed a bond of 2.47 Å. At a charge of +1, one Se atom nearby moves 1.5 Å towards the site, and then has 2 Se at 2.38 to 2.41 Å. At a charge of +2, with one unpaired electron and 81% of the atoms' spin on four Se, one Se atom nearby moves 2.3 Å, into the empty site, and then has 3 Se at 2.48 to 2.54 Å.", "With self-interaction taken out, the study in r²SCAN traps a hole 1.68 eV from the valence-band top, at a charge of −2. Methods can differ by half an eV or more on such a carrier, even on one structure.", "At a charge of +2 it has in effect become Se on Ga's site beside a vacancy of Se. No barrier to that change was calculated, so a plain vacancy may persist, with other levels. Only the nearest neighbours are listed, so longer bonds may be left out.", "The charge −2 is stable by only 0.01 eV, which is within this method's error, so it may not be stable at all. HSE06 often makes so wide a gap too narrow, by a few tenths of an eV or, in the widest, by over 2 eV, so levels may lie further from one edge or both than is given, and one just inside the true gap may be missed.", "The remaining notes are on the crystal's structure and ground state.", "The crystal lies 34 meV per atom above another structure of this formula, a measured one (COD 1537523) in space group Fddd."]}, "run_times": {"this_property": ["Our DFT code, r²SCAN single point, 2 runs (7 atoms): 6 s (45 k-points) and 11 s (6×6×6 k-mesh) on 4 vCPUs (AMD EPYC).", "Our DFT code, r²SCAN single point with band energies, 4 runs (7 atoms): from 4 s (5×5×5 k-mesh, bands at 4 k-points) to 14 s (45 k-points, bands at 61 k-points) on 4 vCPUs (AMD EPYC), summing to 35 s.", "Our DFT code, HSE06 single point with band energies (7 atoms, 45 k-points, bands at 6 k-points): 69 s on 16 vCPUs (Intel Xeon).", "Our DFT code, r²SCAN DFPT Γ-point phonons, permittivity and Born charges with their ground state (7 atoms, 5×5×5 k-mesh, further k-points of its own for the field's response): 53 s on 16 vCPUs (Intel Xeon).", "pydefect, finite-size charge corrections, 66 runs: 2 to 4 s each on 4 vCPUs, summing to 2.9 min.", "Its runs, timed or not, include those on the perfect crystal, and the semilocal search for the defect's structures."]}}